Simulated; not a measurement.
{"formula": "Ba3CoTa2O9", "space_group": "P-3m1", "property": "infrared spectrum", "method": {"name": "r²SCAN+U (U = 2.3 eV on Co), from the harmonic vibrations at Γ and the Born charges, with those charges from Berry phases, and with the electronic permittivity in HSE06", "program": "dft", "known_error": "In our tests of r²SCAN on 200 measured infrared and Raman lines of 41 crystals, half of the frequencies were within 1.6% and nine in ten within 7%, soft ones worst, but no intensity was compared with a measurement; none of those tests was on a magnet."}, "notes": ["By symmetry, the optical modes are 4A1g + 5Eg, seen in Raman spectra alone; 7A2u + 9Eu, seen in infrared spectra alone; and 2A1u + A2g, seen in neither.", "Only a few kinds of bond are examined in naming a mode's motion, so it may also stretch others.", "The magnetic order has less symmetry than the atoms, and the modes are averaged over its domains, so any splitting that it causes is left out.", "The lines are at their harmonic, transverse frequencies. Stability away from Γ wasn't calculated. Intensities are areas, averaged over directions and for a mole of the formula as it's written. A relative one has the largest as 100, and is null where symmetry forbids the line. Brackets give the direction of the field that is absorbed. Only the main shares of the kinetic energy are given.", "The values leave out spin–orbit coupling.", "The remaining notes are on the crystal's structure and ground state.", "In our tests on oxides, the gap in r²SCAN with a U missed measured ones by 0.5 eV on average, and was about as often too wide as too narrow.", "r²SCAN+U can choose the wrong magnetic order, or give one to a crystal that really has none."], "caution": "Some of these results are doubtful; see the notes after them.", "structure": {"cell": {"a": 5.781, "c": 7.12}, "sites": [["Ba", "1a", 0, 0, 0], ["Ba", "2d", "1/3", "2/3", 0.3386], ["Co", "1b", 0, 0, 0.5], ["Ta", "2d", "1/3", "2/3", 0.8245], ["O", "3e", 0.5, 0, 0], ["O", "6i", 0.1724, 0.8276, 0.6763]], "relaxed_in": "r²SCAN+U (U = 2.3 eV on Co)", "starting_structure": "a calculated one from the Materials Project"}, "values": {"infrared_active_lines": 16, "strongest_line_cm-1": 213, "its_intensity_km_per_mol": 6353, "total_intensity_km_per_mol": 16756, "highest_polar_longitudinal_frequency_cm-1": 813, "lines": [{"frequency_cm-1": 97, "symmetry": "A2u (∥ c)", "relative_intensity": 0, "raman_active": false, "kinetic_energy": "Ba 89%"}, {"frequency_cm-1": 98, "symmetry": "Eg", "relative_intensity": null, "raman_active": true, "kinetic_energy": "Ba 85%"}, {"frequency_cm-1": 103, "symmetry": "A1g", "relative_intensity": null, "raman_active": true, "kinetic_energy": "Ba 87%"}, {"frequency_cm-1": 109, "symmetry": "Eu (⊥ c)", "relative_intensity": 0, "raman_active": false, "kinetic_energy": "Ba 89%"}, {"frequency_cm-1": 130, "symmetry": "A2u (∥ c)", "relative_intensity": 6, "raman_active": false, "kinetic_energy": "Ba 59%, Ta 21%"}, {"frequency_cm-1": 131, "symmetry": "Eu (⊥ c)", "relative_intensity": 9, "raman_active": false, "kinetic_energy": "Ba 63%, Ta 18%"}, {"frequency_cm-1": 155, "symmetry": "Eg", "relative_intensity": null, "raman_active": true, "kinetic_energy": "Ta 44%, O 43%"}, {"frequency_cm-1": 161, "symmetry": "Eu (⊥ c)", "relative_intensity": 2, "raman_active": false, "kinetic_energy": "O 81%"}, {"frequency_cm-1": 172, "symmetry": "A1u", "relative_intensity": null, "raman_active": false, "kinetic_energy": "O 100%"}, {"frequency_cm-1": 178, "symmetry": "A2g", "relative_intensity": null, "raman_active": false, "kinetic_energy": "O 100%"}, {"frequency_cm-1": 197, "symmetry": "A2u (∥ c)", "relative_intensity": 17, "raman_active": false, "kinetic_energy": "Co 79%, O 17%"}, {"frequency_cm-1": 210, "symmetry": "A1g", "relative_intensity": null, "raman_active": true, "kinetic_energy": "Ta 79%"}, {"frequency_cm-1": 213, "symmetry": "Eu (⊥ c)", "relative_intensity": 100, "raman_active": false, "kinetic_energy": "O 80%, Ta 16%"}, {"frequency_cm-1": 223, "symmetry": "Eu (⊥ c)", "relative_intensity": 0, "raman_active": false, "kinetic_energy": "Co 67%, O 18%"}, {"frequency_cm-1": 256, "symmetry": "Eg", "relative_intensity": null, "raman_active": true, "kinetic_energy": "O 62%, Ta 37%"}, {"frequency_cm-1": 266, "symmetry": "Eu (⊥ c)", "relative_intensity": 17, "raman_active": false, "kinetic_energy": "O 96%"}, {"frequency_cm-1": 268, "symmetry": "A1u", "relative_intensity": null, "raman_active": false, "kinetic_energy": "O 100%"}, {"frequency_cm-1": 277, "symmetry": "A2u (∥ c)", "relative_intensity": 34, "raman_active": false, "kinetic_energy": "O 58%, Ta 32%"}, {"frequency_cm-1": 373, "symmetry": "Eg", "relative_intensity": null, "raman_active": true, "kinetic_energy": "O 97%"}, {"frequency_cm-1": 408, "symmetry": "Eu (⊥ c)", "relative_intensity": 0, "raman_active": false, "kinetic_energy": "O 100%"}, {"frequency_cm-1": 422, "symmetry": "A1g", "relative_intensity": null, "raman_active": true, "kinetic_energy": "O 94%"}, {"frequency_cm-1": 428, "symmetry": "A2u (∥ c)", "relative_intensity": 0, "raman_active": false, "kinetic_energy": "O 99%"}, {"frequency_cm-1": 513, "symmetry": "Eu (⊥ c)", "relative_intensity": 24, "raman_active": false, "kinetic_energy": "O 100%", "motion": "stretches Ta–O"}, {"frequency_cm-1": 555, "symmetry": "A2u (∥ c)", "relative_intensity": 26, "raman_active": false, "kinetic_energy": "O 97%", "motion": "stretches Ta–O"}, {"frequency_cm-1": 557, "symmetry": "Eg", "relative_intensity": null, "raman_active": true, "kinetic_energy": "O 96%", "motion": "stretches Ta–O"}, {"frequency_cm-1": 615, "symmetry": "Eu (⊥ c)", "relative_intensity": 27, "raman_active": false, "kinetic_energy": "O 97%", "motion": "stretches Ta–O"}, {"frequency_cm-1": 792, "symmetry": "A1g", "relative_intensity": null, "raman_active": true, "kinetic_energy": "O 97%", "motion": "stretches Ta–O"}, {"frequency_cm-1": 813, "symmetry": "A2u (∥ c)", "relative_intensity": 0, "raman_active": false, "kinetic_energy": "O 100%", "motion": "stretches Ta–O"}]}, "ground_state": {"method": "r²SCAN+U", "program": "dft", "energy_above_hull_meV_per_atom": 0, "magnetic_order": "antiferromagnetic", "kind_of_order_is_decided_in_this_method": false}, "notes_on_the_results": {"notes": ["Those differ slightly, which adds to the error of any difference between the runs, and can by itself fail a check.", "The field's k-mesh was a little too coarse. So HSE06's response is corrected by half of the change that PBEsol+U shows from that mesh to a converged one, since HSE06's electronic permittivity changed by about that share in our tests. Uncorrected, the mean electronic permittivity is 4.28. In our tests HSE06's electronic permittivity was 5% below the measured one in MnO, and 7 to 25% below PBEsol+U's in four oxides.", "The Born charges, as means over directions and each element's atoms, are 2.79 for Ba, 2.70 for Co, 6.68 for Ta and −2.71 for O. A line's dipole needn't follow from the mean Born charges, since their principal values run from −5.13 to −1.85 for O.", "The remaining notes are on the crystal's structure and ground state.", "The magnetic order is undecided, since the lowest states are too close to rank with confidence.", "The gap depends on the order: in r²SCAN+U and on the same k-points, another state, with a net moment of 3.0 μB per formula unit, has a gap that is 0.31 eV narrower."]}, "run_times": {"this_property": ["r²SCAN+U finite-difference Γ-point phonons with their ground state (30 atoms, 24 k-points, spin-polarised): 19 min on 16 vCPUs (Intel Xeon).", "r²SCAN+U single point with Berry-phase polarisation, 28 runs (30 atoms, 48 k-points, spin-polarised): 18 s to 2.0 min each on 16 vCPUs, summing to 30 min.", "HSE06 single point (30 atoms, 8 k-points, spin-polarised): 5.5 min on 16 vCPUs (Intel Xeon).", "HSE06 DFPT permittivity and Born charges with their ground state (30 atoms, 8 k-points, spin-polarised): 18 min on 32 vCPUs (AMD EPYC).", "PBEsol+U single point, 2 runs (30 atoms, 24 k-points, spin-polarised): 26 to 31 s each on 4 vCPUs (AMD EPYC).", "PBEsol+U single point (30 atoms, 96 k-points, spin-polarised): 35 s on 16 vCPUs (Intel Xeon).", "PBEsol+U search for the lowest filling of the orbitals (30 atoms, 8 k-points, spin-polarised, light settings): 1.8 min on 4 vCPUs (AMD EPYC).", "PBEsol+U single point with band energies, 2 runs (30 atoms, 96 k-points, spin-polarised): 40 s (bands at 26 k-points) and 76 s (bands at 73 k-points) on 16 vCPUs (Intel Xeon).", "PBEsol+U DFPT permittivity and Born charges with their ground state (30 atoms, 8 k-points, spin-polarised): 2.5 min on 16 vCPUs (Intel Xeon).", "PBEsol+U DFPT permittivity and Born charges with their ground state (30 atoms, 36 k-points, further k-points of its own for the field's response, spin-polarised): 4.1 min on 16 vCPUs (Intel Xeon).", "Together these used 26 vCPU-hours."]}}